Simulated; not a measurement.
{"formula": "MnMoN2", "space_group": "Pbcm", "property": "phonon spectrum", "method": {"name": "harmonic phonons by finite displacements in r²SCAN", "program": "The DFT code for the forces and phonopy 4.13 for the interpolation, with our own scripts for the force constants and sums", "known_error": "In our tests of r²SCAN on magnetic insulators, mostly with a U, the highest optical frequency at Γ, without any longitudinal shift, was typically 1% from the measured one and at worst 35% (17 crystals), and the entropy, which lacks the spins' part, up to 22% too low (4)."}, "notes": ["The force constants are from frozen waves at 9 distinct wavevectors, on a superlattice that is at least 11 Å across.", "The LO–TO splitting is from Born charges and ε∞ found by perturbation theory with PBEsol+U, on the crystal as relaxed in PBEsol+U, with a U of 3.9 eV on Mn and 4.38 eV on Mo, so the longitudinal modes and the highest frequency are less sure than the rest.", "The sums over the modes are given whether or not the crystal survives to each temperature, and leave out anharmonicity, thermal expansion and the spins' part.", "An instability between the calculated wavevectors could be missed, as could a weak one to a uniform strain.", "The Debye temperature is that of a Debye spectrum with the same mean frequency, and can lie far from the usual one, which rests on the sound waves.", "The dispersion's lines are in the reciprocal axes of the conventional cell, and run from Γ up to the wave that doubles the primitive cell. A point with * is interpolated, which is least sure for the lowest branches, and can make a real mode imaginary. At ζ = 0 the longitudinal modes have their shift for that direction.", "Wavevectors q are in the reciprocal axes of the conventional cell.", "The remaining notes are on the crystal's structure and ground state.", "r²SCAN can choose the wrong magnetic order, or give one to a crystal that really has none."], "caution": "The crystal's structure or ground state is in some doubt; see the notes after the results.", "structure": {"cell": {"a": 2.896, "b": 5.037, "c": 11.014}, "sites": [["Mn", "4c", 0.2117, 0.25, 0], ["Mo", "4d", 0.2504, 0.249, 0.25], ["N", "8e", 0.2527, 0.5839, 0.6319]], "relaxed_in": "r²SCAN", "starting_structure": "a calculated one from the Materials Project"}, "values": {"has_imaginary_modes": false, "highest_frequency_cm-1": 679, "optical_frequencies_at_gamma_cm-1": [73, 73, 79, 88, 97, 108, 133, 135, 163, 202, 205, 228, 235, 241, 245, 257, 276, 290, 294, 351, 352, 459, 460, 465, 482, 496, 501, 504, 506, 506, 512, 528, 529, 531, 543, 568, 581, 582, 589, 604, 614, 631, 651, 666, 679], "frequencies_at_zone_boundary_cm-1": {"q = (0, 0, 1/2)": [44, 44, 45, 45, 92, 92, 102, 102, 124, 124, 135, 135, 181, 181, 232, 232, 243, 243, 279, 279, 316, 316, 351, 351, 461, 461, 473, 473, 499, 499, 502, 502, 510, 510, 531, 531, 537, 537, 566, 566, 596, 596, 606, 606, 654, 654, 674, 674], "q = (0, 1/2, 0)": [102, 102, 109, 109, 126, 126, 170, 170, 171, 171, 178, 178, 183, 183, 214, 214, 220, 220, 260, 260, 271, 271, 278, 278, 482, 482, 487, 487, 517, 517, 522, 522, 526, 526, 534, 534, 559, 559, 561, 561, 570, 570, 591, 591, 614, 614, 641, 641], "q = (0, 1/2, 1/2)": [109, 109, 109, 109, 149, 149, 149, 149, 176, 176, 176, 176, 183, 183, 183, 183, 256, 256, 256, 256, 270, 270, 270, 270, 484, 484, 484, 484, 520, 520, 520, 520, 528, 528, 528, 528, 563, 563, 563, 563, 575, 575, 575, 575, 631, 631, 631, 631], "q = (1/2, 1/2, 0)": [123, 123, 124, 124, 172, 172, 209, 209, 216, 216, 218, 218, 242, 242, 243, 243, 259, 259, 296, 296, 349, 349, 351, 351, 474, 474, 481, 481, 500, 500, 506, 506, 511, 511, 513, 513, 553, 553, 575, 575, 584, 584, 594, 594, 603, 603, 624, 624], "q = (1/2, 1/2, 1/2)": [124, 124, 124, 124, 190, 190, 190, 190, 216, 216, 216, 216, 243, 243, 243, 243, 281, 281, 281, 281, 350, 350, 350, 350, 478, 478, 478, 478, 503, 503, 503, 503, 512, 512, 512, 512, 559, 559, 559, 559, 592, 592, 592, 592, 616, 616, 616, 616], "q = (1/2, 0, 0)": [155, 157, 163, 167, 169, 174, 180, 181, 189, 192, 206, 223, 256, 263, 278, 280, 282, 282, 286, 293, 327, 328, 329, 331, 469, 472, 477, 489, 516, 521, 525, 531, 531, 532, 532, 534, 542, 544, 549, 569, 571, 573, 576, 582, 585, 586, 591, 620], "q = (1/2, 0, 1/2)": [158, 158, 168, 168, 178, 178, 179, 179, 188, 188, 202, 202, 275, 275, 278, 278, 281, 281, 282, 282, 329, 329, 329, 329, 473, 473, 480, 480, 521, 521, 524, 524, 532, 532, 533, 533, 545, 545, 556, 556, 575, 575, 577, 577, 584, 584, 610, 610]}, "dispersion_cm-1": {"(ζ, 0, 0)": {"ζ = 0": [0, 0, 0, 73, 73, 79, 88, 97, 132, 133, 135, 163, 202, 205, 228, 235, 241, 245, 257, 276, 290, 294, 351, 352, 459, 460, 465, 482, 496, 501, 504, 506, 506, 512, 529, 531, 543, 546, 568, 582, 585, 589, 604, 614, 631, 651, 666, 679], "ζ = 1/4*": [99, 105, 108, 142, 147, 163, 163, 168, 170, 174, 201, 205, 206, 215, 216, 235, 257, 271, 280, 294, 304, 304, 339, 339, 455, 458, 480, 492, 517, 523, 526, 528, 532, 534, 536, 536, 541, 547, 565, 566, 567, 574, 580, 581, 583, 601, 631, 649], "ζ = 1/2": [155, 157, 163, 167, 169, 174, 180, 181, 189, 192, 206, 223, 256, 263, 278, 280, 282, 282, 286, 293, 327, 328, 329, 331, 469, 472, 477, 489, 516, 521, 525, 531, 531, 532, 532, 534, 542, 544, 549, 569, 571, 573, 576, 582, 585, 586, 591, 620]}, "(0, ζ, 0)": {"ζ = 0": [0, 0, 0, 73, 73, 79, 88, 108, 124, 133, 135, 163, 202, 205, 228, 235, 241, 245, 257, 276, 290, 294, 351, 352, 459, 460, 465, 482, 496, 501, 504, 506, 506, 512, 528, 531, 543, 552, 568, 581, 582, 589, 604, 614, 631, 651, 666, 679], "ζ = 1/4*": [58, 73, 94, 113, 117, 120, 124, 125, 129, 155, 156, 163, 194, 211, 214, 215, 223, 227, 245, 257, 285, 285, 328, 331, 467, 472, 484, 492, 497, 502, 508, 512, 518, 527, 528, 530, 550, 556, 566, 569, 578, 587, 591, 610, 625, 626, 656, 658], "ζ = 1/2": [102, 102, 109, 109, 126, 126, 170, 170, 171, 171, 178, 178, 183, 183, 214, 214, 220, 220, 260, 260, 271, 271, 278, 278, 482, 482, 487, 487, 517, 517, 522, 522, 526, 526, 534, 534, 559, 559, 561, 561, 570, 570, 591, 591, 614, 614, 641, 641]}, "(0, 0, ζ)": {"ζ = 0": [0, 0, 0, 73, 73, 79, 88, 97, 108, 133, 135, 163, 202, 205, 228, 235, 241, 245, 257, 276, 294, 348, 351, 352, 459, 460, 465, 482, 496, 501, 504, 506, 506, 512, 528, 529, 531, 543, 568, 581, 582, 589, 604, 614, 651, 666, 675, 679], "ζ = 1/4*": [22, 24, 62, 62, 63, 86, 95, 96, 106, 133, 134, 168, 178, 197, 229, 234, 242, 244, 265, 290, 290, 339, 351, 352, 460, 460, 468, 479, 497, 501, 502, 504, 508, 512, 530, 531, 532, 542, 566, 571, 592, 593, 603, 612, 651, 662, 674, 677], "ζ = 1/2": [44, 44, 45, 45, 92, 92, 102, 102, 124, 124, 135, 135, 181, 181, 232, 232, 243, 243, 279, 279, 316, 316, 351, 351, 461, 461, 473, 473, 499, 499, 502, 502, 510, 510, 531, 531, 537, 537, 566, 566, 596, 596, 606, 606, 654, 654, 674, 674]}}, "density_of_states": {"bin_width_cm-1": 40, "percent_of_modes": [0, 1, 4, 8, 10, 8, 9, 6, 4, 0, 0, 4, 12, 15, 13, 6, 2]}, "mean_frequency_cm-1": 379, "mean_frequency_by_element_cm-1": {"Mn": 178, "Mo": 286, "N": 526}, "debye_temperature_of_the_mean_frequency_K": 727, "widest_gap_cm-1": 99, "branch_groups": [{"branches": 24, "range_cm-1": [0, 352], "kinetic_energy_percent": {"Mn": 50, "Mo": 44}}, {"branches": 24, "range_cm-1": [451, 679], "kinetic_energy_percent": {"N": 94}}], "zero_point_energy_meV_per_atom": 70.5, "vibrational_free_energy_meV_per_atom": {"50 K": 70, "100 K": 69, "200 K": 62, "298 K": 48, "600 K": -30, "1000 K": -190}, "vibrational_entropy_J_per_K_mol_atoms": {"50 K": 0.7, "100 K": 3.5, "200 K": 10.5, "298 K": 17.1, "600 K": 31.9, "1000 K": 44.0}, "isochoric_heat_capacity_J_per_K_mol_atoms": {"50 K": 1.9, "100 K": 6.6, "200 K": 14.2, "298 K": 18.6, "600 K": 23.0, "1000 K": 24.2}, "isochoric_specific_heat_at_298_K_J_per_g_K": 0.415, "mean_on_site_force_constant_N_per_m": {"Mn": 114, "Mo": 539, "N": 236}, "rms_displacement_along_one_axis_at_298_K_Å": {"Mn": 0.077, "Mo": 0.044, "N": 0.061}, "rms_displacement_along_one_axis_at_0_K_Å": {"Mn": 0.044, "Mo": 0.027, "N": 0.05}, "rms_displacement_by_axis_at_298_K_Å": {"Mn": {"a": 0.085, "b": 0.081, "c": 0.063}, "Mo": {"a": 0.042, "b": 0.043, "c": 0.046}, "N": {"a": 0.061, "b": 0.061, "c": 0.061}}}, "ground_state": {"method": "r²SCAN", "program": "dft", "energy_above_hull_meV_per_atom": 11, "magnetic_order": "antiferromagnetic"}, "notes_on_the_results": {"notes": ["The optical frequencies at Γ are without the shift of the longitudinal modes, which takes none above the highest.", "The zone's boundary is listed only where a wave doubles the cell. The softest mode there has 56% of its kinetic energy on Mo, 29% on Mn and 15% on N, and moves the atoms mostly along a.", "The forces are those of its calculated antiferromagnetic order at 0 K.", "The remaining notes are on the crystal's structure and ground state.", "The crystal's relaxation began in space group P6_3/mmc with 8 atoms in the primitive cell, and didn't keep that symmetry.", "The crystal lies 11 meV per atom above another structure of this formula, one from our own calculations in space group P6_3/mmc.", "A non-collinear magnetic order, of which none was calculated, is likely to be lower.", "Without a U, the gap in r²SCAN of a compound with moments on an open d shell can be several times too narrow."]}, "run_times": {"this_property": ["r²SCAN single point, 84 runs (spin-polarised): from 31 s (32 atoms, 160 k-points) to 13 min (128 atoms, 40 k-points) on 16 vCPUs, summing to 5.5 h.", "PBEsol+U single point (32 atoms, 36 k-points, spin-polarised): 19 s on 4 vCPUs (AMD EPYC).", "PBEsol+U single point, 2 runs (32 atoms, spin-polarised): 23 s (120 k-points) and 24 s (128 k-points) on 16 vCPUs (AMD EPYC).", "PBEsol+U relaxation (32 atoms, 60 k-points, spin-polarised, 7 steps): 23 s on 16 vCPUs (AMD EPYC).", "PBEsol+U single point with band energies, 3 runs (32 atoms, 120 k-points, spin-polarised): from 13 s (bands at 7 k-points) to 45 s (bands at 103 k-points) on 16 vCPUs (AMD EPYC), summing to 76 s.", "PBEsol+U DFPT permittivity and Born charges with their ground state (32 atoms, 64 k-points, further k-points of its own for the field's response, spin-polarised): 3.5 min on 16 vCPUs (AMD EPYC).", "phonopy, phonon spectrum and thermal properties from given force constants (16 atoms): 8 s on 4 vCPUs (Intel Xeon).", "phonopy, phonon density of states from given force constants (16 atoms): 3 s on 4 vCPUs (Intel Xeon).", "phonopy, phonon dispersion from given force constants (16 atoms): 2 s on 4 vCPUs (Intel Xeon).", "Together these used 90 vCPU-hours."]}}